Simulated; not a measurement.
{"formula": "Ce3Ni4Si4", "space_group": "Immm", "property": "orbital make-up of the electronic states", "method": {"name": "r²SCAN, with Löwdin's projections of the states", "program": "our DFT code", "known_error": "In our tests on 61 crystals, our DFT code and VASP agreed within 0.05 eV on a centre and 1 point on a share nine times in ten, but another choice of orbitals often changes a share by 10 to 60% of itself, and typically moves a centre by 0.1 eV, or by 0.3 for an early metal's d and 0.7 for a metal's p."}, "notes": ["Our DFT code projects the states on free atoms' orbitals, made orthogonal by Löwdin's method, and our own script averages over energy, so counts and shares are approximate.", "A shell's centre is the mean energy of the middle 80% of its filled states, over all its element's atoms, and its marks are the means around their 10% and 90% points. Its count includes its share of the bonds, so a formally empty shell has one too.", "Energies are from the Fermi level, and states are counted down to −12 eV, or −17 for Ce 5d and Si 3p. A shell may have gaps between its marks, so its centre is a mean and needn't be a level. Weight in a distant band can pull a mark far out, and the centre too.", "Densities of states are of both spins, and are converged to about 5%, except beside narrow peaks and in dips. Those at the Fermi level are averaged over about 0.1 eV, so beside a steep edge they take in its tail.", "The rest of the states lies in shells that aren't named, such as most elements' outer s, or in no orbital, as between the atoms. Most metals' empty p shells aren't projected on, so their neighbours' counts and shares take in part of that weight.", "The d shell of Ce is wide enough to take in part of the neighbours' states, so its weight in the filled states and at the Fermi level can be too high.", "These states are calculated without spin–orbit coupling, which would split Ce 4f.", "The remaining notes are on the crystal's structure and ground state.", "r²SCAN leaves the 4f electron of trivalent Ce at the Fermi level, which can make an insulator a metal. A partly filled 4f shell has several states in r²SCAN, and a calculation can end in one that is up to 0.1 eV per atom above the lowest.", "r²SCAN can give a metal moments that are too large, or that the real one lacks, and can choose the wrong order."], "structure": {"cell": {"a": 4.024, "b": 4.04, "c": 23.23}, "sites": [["Ce", "2a", 0, 0, 0], ["Ce", "4j", 0.5, 0, 0.3499], ["Ni", "4i", 0, 0, 0.249], ["Ni", "4j", 0.5, 0, 0.0984], ["Si", "4i", 0, 0, 0.4484], ["Si", "4j", 0.5, 0, 0.1991]], "relaxed_in": "r²SCAN", "starting_structure": "a calculated one from the Materials Project"}, "values": {"filled_shells": {"Ce 5d": {"electrons_per_atom": 2.5, "centre_eV": -2.55, "lower_mark_eV": -7.2, "upper_mark_eV": -0.3}, "Ce 4f": {"electrons_per_atom": 1.0, "centre_eV": -0.7, "lower_mark_eV": -2.6, "upper_mark_eV": -0.1}, "Ni 3d": {"electrons_per_atom": 8.8, "centre_eV": -2.19, "lower_mark_eV": -3.5, "upper_mark_eV": -1.0}, "Si 3p": {"electrons_per_atom": 2.9, "centre_eV": -2.91, "lower_mark_eV": -5.1, "upper_mark_eV": -0.6}}, "states_at_the_fermi_level_per_eV_per_atom": 0.91, "mean_states_per_eV_per_atom_in_ranges_from_the_fermi_level": {"−1.5 to 0 eV": 0.88, "−0.3 to 0 eV": 0.97, "0 to 0.3 eV": 1.33, "0 to 1.5 eV": 2.72}, "shares_at_the_fermi_level_percent": {"Ce 4f": 41, "Ni 3d": 20, "Ce 5d": 20, "Si 3p": 12, "the rest": 6}, "states_at_the_fermi_level_per_eV_per_atom_of_its_element": {"Ce 5d": 0.66, "Ce 4f": 1.37, "Ni 3d": 0.51, "Si 3p": 0.31}}, "ground_state": {"method": "r²SCAN", "program": "our DFT code", "energy_above_hull_meV_per_atom": 0, "magnetic_order": "antiferromagnetic"}, "notes_on_the_results": {"notes": ["Within 1.5 eV of the Fermi level the density of states, per eV and atom and averaged over about 0.1 eV, is highest (5.52) at +0.50 eV. It stays above half of that from +0.33 to +0.72 eV. Within 1.5 eV of the Fermi level it is lowest (0.65) at −1.10 eV."]}, "run_times": {"this_property": ["Our DFT code, r²SCAN single point with density of states (11 atoms, 9×9×9 k-mesh, 17×17×17 k-mesh for the density of states, spin-polarised): 13 min on 16 vCPUs (Intel Xeon)."]}}